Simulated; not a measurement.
{"film": "amorphous In–Ga–Zn oxide (In:Ga:Zn = 3:2:1)", "defect": "one added H", "series": "Added H atoms in amorphous In–Ga–Zn oxide (In:Ga:Zn = 3:2:1), from site to site", "method": "Plane-wave PAW DFT in our DFT code, at the one k-point (¼, ¼, ¼) and at the film's own fixed lattice. r²SCAN found the structures, with the middle of a smooth cutoff at 330 eV in the searches and then at 540 eV. HSE06, DD-PBE0 and HISS are single points at those structures, at 510 eV. DD-PBE0 has 1/ε∞ = 0.267 of exact exchange, by the film's calculated ε∞, and HISS is a double range-separated hybrid. An even number of electrons was relaxed without spin, and then tested for a lower magnetic state in r²SCAN, but in the hybrids only at saddles with a narrow gap. \"HSE06, relaxed\" is no single point, but has each structure converged again in HSE06. At each charge DFT relaxed starting structures about the site, and for a full shell that stayed there a learned potential proposed more. The lowest form at the site was taken, which needn't be the lowest in the cell. Where hops were searched, it then settled, step by step, into any lower minimum that it reaches with its electrons kept, either over less than 0.2 eV or, if that minimum is no hop away, by a way no higher than its lowest hop. Values are for the settled form unless they say otherwise. H was searched throughout one sphere, of radius 3.5 Å about an O, so its forms lie at different places. At +1 it's a hydroxyl. At −1 it was searched as H⁻ on metal, and separately as a hydroxyl beside two electrons that metals trap within 4.2 Å of the H, and a level takes the lower of those in each method unless it says otherwise. That second search mostly began by drawing two metals together as the O between them made way. It had no learned potential, hops or settling, so how fast its form arises is unknown, and charge 0 wasn't started from it. A formation energy has the Fermi level at the conduction edge, counts O from ½O₂ and H from ½H₂ at rest, and has Kumagai and Oba's correction for a charge's images. A level (q/q′) is the Fermi level at which those charges tie. Levels are counted from the same method's conduction edge in the perfect cell, with its atoms at rest, so a negative one is in the gap and a positive one in the band. That edge is at Γ, from a 2×2×2 mesh. Electrons that spread over more than a quarter of the atoms are the band's, and give no value. Atoms' shares and charges, lengths and harmonic wavenumbers are r²SCAN's. A free energy adds the ideal gas and three modes for each atom that comes or goes, and no other change in the film's vibrations or edges. To see whether the glass itself had relaxed, each full shell's form was undone, with any missing O put back in the best of up to 25 holes. A form one hop away wasn't, and may include such a gain. It's the end of one of the lowest few hops, and others may end lower. In, Ga and Zn count as bonded to O within 2.65, 2.35 and 2.5 Å, and to H within 2.45, 2.2 and 2.25. A bond to O is broken or made if it passes that by 0.15 Å on both sides. Coordinates are in Å from the O, the vacant site, the H or the middle of two H.", "film's_making": "The film is modelled by 8 cubic, periodic and stoichiometric cells of 174 atoms, with no surface and no hydrogen of their own. A learned potential cooled each from a melt, at 10 K/ps from 1,900 to 700 K, at no pressure. r²SCAN relaxed the cells to zero pressure, though a cube keeps a shear stress of about 1 GPa, and aged them: it put a vacancy (neutral, and +2) or a proton at each O, or a hydride beside each metal atom, relaxed, undid that and relaxed again, and kept any form that was over 0.04 eV lower with no O–O or metal–metal bond. A wider search can still find lower ones. A sputtered or ALD film isn't made so, and its structure may differ.", "known_errors": "At 34 sites r²SCAN's search was repeated with twice the effort and another seed. Of their 60 forms, 49 kept their energy within 0.05 eV. Seven came out lower, by up to 0.4 eV (about 30% of r²SCAN's gap), and four higher, by up to 0.75. Forms in five compositions were relaxed again in cells eight times as large, in r²SCAN at the lower cutoff and with no new search. Some bare vacancies then gave their electrons to the band, and fell by 0.4 to 1.5 eV (30% of r²SCAN's gap or more), so the small cell can hold forms that a film wouldn't. They were all three neutral ones whose filled level lay within 0.3 eV of the conduction edge, three of 13 from there to 0.7, and seven of nine at +1 within 0.6, but none of 13 deeper forms. With electrons kept at the defect, 39 levels moved by 0.05 eV (root mean square; 4% of that gap), and 81 formation energies by 0.06, but 20 others, in which more than five atoms move over 0.5 Å, by 0.18 (15%). At the same structures, 16 r²SCAN levels differed in VASP by 0.04 eV, and 40 formation energies by 0.07 (root mean squares; 3 and 5% of the gap). From each method's conduction edge, 29 levels lay on average 0.57 eV higher in r²SCAN than in the RPA with G₀W₀'s edge, and 0.40 higher in HSE06 (19 and 14% of G₀W₀'s gap). DD-PBE0's and HISS's differed from the RPA's by 2 and 5% of it (root mean squares), though their gaps are 17% wider. Those tests were made before the hydroxyl was searched at −1. With about twice the starts its energy stayed within 0.05 eV at 17 of 24 sites, fell at six, by up to 0.3 eV (about 25% of r²SCAN's gap), and rose at one, by 0.4. A site then also starts from the whole cell's other minima, which lowered about one in eight, by a median of 0.3 eV and up to 1.2. Others may be missed by as much. In cells eight times as large, 20 forms with two electrons trapped beside one H were relaxed again too. Five of the nine whose filled level lay over r²SCAN's conduction edge or within 0.3 eV of it gave them to the band, but none of 11 deeper ones. With their electrons kept, their levels moved by 0.05 eV (root mean square; 3% of r²SCAN's gap). With the hydroxyl, 13 r²SCAN levels differed in VASP by 0.02 eV (2% of the gap), and 11 lay on average 0.57 eV over the RPA's, HSE06's 0.36 over, DD-PBE0's 0.04 under and HISS's 0.06 over (19, 12, 1 and 2% of G₀W₀'s gap). The correction for images puts its whole charge at the H, which by a model of two point charges lowers its level by about 0.02 eV.", "lab_check": "We found no measured thermodynamic level or formation energy of this defect in an amorphous film, so those and their trends with composition are unchecked. r²SCAN and HSE06 make H a shallow donor in crystalline ZnO, In₂O₃ and β-Ga₂O₃, as H or muonium is observed to be, while DD-PBE0 and HISS put its (+1/−1) level 0.3 eV under β-Ga₂O₃'s conduction edge. In dense amorphous InGaZnO₄ each method makes the lowest H⁺ stabler than the lowest H⁻ up to the conduction edge, in all eight cells, and in HSE06 no neutral atom was stable at any of 58 sites, as measured carriers and muons imply. A hydroxyl beside two trapped electrons, which was searched after that check, is stabler than the cell's lowest H⁺ at the edge in one of them in DD-PBE0 and HISS, and in none in r²SCAN or HSE06. With no bar set, H⁻'s filled level there (at the 50 or so sites where it stood out from the valence band) was on average 27% shallower in HSE06 than a measured state that grows with H but may be OH's, and 3 to 6% deeper in HISS and DD-PBE0. Five of hydrogen's harmonic wavenumbers in crystalline ZnO and In₂O₃ were 5.3% from measured ones in r²SCAN (root mean square, with the stretches' anharmonicity taken out), which just misses our bar of 5%. HSE06's gap of amorphous InGaZnO₄ is 21% under measured ones, and DD-PBE0's and HISS's are 8 to 9% over.", "cell": {"atoms": "In36 Ga24 Zn12 O102", "side_Å": 13.08, "film's_density_g/cm³": 6.15}, "site": "cell 2, site 113, an O that was chosen at random, apart from its cell's others", "cell's_gap_eV": {"r²SCAN": 1.1, "HSE06": 2.18, "DD-PBE0": 3.04, "HISS": 3.07, "HSE06, relaxed": 2.29}, "calculated_static_permittivity_in_the_correction": 14.0, "charges": [{"charge": "+1", "starting_structures": "57, of which 25 went to another place or bonding", "hydrogen_is": "a hydroxyl", "hydrogen": [{"nearest_O_Å": 0.976, "next_O_Å": 2.0, "between_those_O_Å": 2.93, "nearest_O's_metals": "In at 2.07 Å (5 O), In at 2.14 Å (6 O)", "Bader_charge_e": 0.61}], "from_the_chosen_site_Å": 3.81, "film's_change": {"furthest_move": "In by 1.31 Å", "move_over_0.5_Å": "1 In and 1 Ga", "bonds_broken": "1 In–O and 1 Ga–O", "bonds_made": "2 In–O and 1 Ga–O"}, "atoms_within_3.5_Å_xyz": "H 0.00 0.00 0.00; O 0.52 0.78 -0.27; O -1.23 -1.13 1.10; O -1.55 -0.47 -1.92; In -0.15 1.39 -2.14; O 0.98 -1.99 -1.31; Ga -2.03 0.45 1.54; In 0.82 2.46 1.01; O -2.72 1.21 0.05; O -0.92 1.73 2.31; In 2.45 -1.84 0.12; O 1.84 -1.39 2.05; In -2.48 -1.84 -0.53; Zn -0.04 -1.44 -2.90; O 3.37 0.05 0.26; In -0.07 -2.20 2.60", "H's_wavenumbers_cm⁻¹": [3520, 962, 759], "formation_energy_eV": {"r²SCAN": -0.69, "HSE06": -0.48, "DD-PBE0": -0.11, "HISS": -0.05, "HSE06, relaxed": -0.45}, "of_which_the_images'_correction_in_r²SCAN_eV": 0.06, "a_lower_form_one_hop_away": {"hop": "the proton moves to another O", "barrier_in_r²SCAN_eV": 0.61, "formation_energy_eV": {"r²SCAN": -0.91, "HSE06": -0.84, "DD-PBE0": -0.49, "HISS": -0.61, "HSE06, relaxed": -0.81}}}, {"charge": "0", "searched_without": "any start from the hydroxyl beside trapped electrons, which with one electron may be a form too, and the lowest", "starting_structures": "2, of which 1 gave electrons to the conduction band", "hydrogen_is": "H on metal", "hydrogen": [{"nearest_O_Å": 2.389, "its_metals": "Ga at 1.84 Å (4 O), In at 2.01 Å (5 O)", "Bader_charge_e": -0.41}], "from_the_chosen_site_Å": 2.48, "film's_change": {"furthest_move": "O by 1.28 Å", "move_over_0.5_Å": "3 O and 1 Zn", "bonds_broken": "1 In–O, 1 Ga–O and 1 Zn–O", "bonds_made": "1 Ga–O and 1 Zn–O"}, "formation_energy_eV": {"r²SCAN": 2.88, "HSE06": 3.54, "DD-PBE0": 3.64, "HISS": 3.99}}, {"charge": "−1", "searched_as": "H⁻ on metal", "starting_structures": "45, of which 8 went to another place or bonding and 16 gave electrons to the conduction band", "hydrogen_is": "H on metal", "hydrogen": [{"nearest_O_Å": 2.404, "its_metals": "Ga at 1.81 Å (4 O), In at 1.95 Å (5 O)", "Bader_charge_e": -0.51}], "from_the_chosen_site_Å": 2.45, "film's_change": {"furthest_move": "O by 1.31 Å", "move_over_0.5_Å": "3 O and 1 Zn", "bonds_broken": "1 In–O, 1 Ga–O and 1 Zn–O", "bonds_made": "1 In–O, 1 Ga–O and 1 Zn–O"}, "atoms_within_3.5_Å_xyz": "H 0.00 0.00 0.00; Ga 0.29 -1.40 1.11; In -0.08 1.69 -0.97; O 2.09 -1.18 0.18; Zn -2.29 0.32 0.77; O -1.56 -1.37 1.34; O -1.13 2.00 0.94; In 1.48 -0.84 -1.83; O -0.40 0.05 -2.49; O -0.06 -2.26 -1.19; O 1.88 1.86 -0.26; O 0.92 -0.30 2.54; Ga -1.58 -1.40 -1.89; In 2.69 0.55 1.40; O -2.93 -0.25 -1.05; In -0.24 1.61 2.84", "H's_wavenumbers_cm⁻¹": [1457, 914, 824], "highest_filled_Kohn–Sham_level_with_over_8%_on_H,_where_near_or_over_the_valence_edge_eV": {"r²SCAN": -1.17, "HSE06": -2.0, "DD-PBE0": -2.83, "HISS": -2.82, "HSE06, relaxed": -2.01}, "formation_energy_eV": {"r²SCAN": 1.77, "HSE06": 1.66, "DD-PBE0": 1.3, "HISS": 1.42, "HSE06, relaxed": 1.62}, "of_which_the_images'_correction_in_r²SCAN_eV": 0.09, "a_lower_form_one_hop_away": {"hop": "H moves among the metals", "barrier_in_r²SCAN_eV": 1.13, "formation_energy_eV": {"r²SCAN": 1.68, "HSE06": 1.63, "DD-PBE0": 1.27, "HISS": 1.42, "HSE06, relaxed": 1.6}}, "to_add_for_a_free_energy_eV": {"for its H, against 0.05 bar of H₂": {"100 °C": 0.31}}}, {"charge": "−1", "searched_as": "a hydroxyl beside two trapped electrons", "starting_structures": "95, of which 61 gave electrons to the conduction band, 12 went to another place or bonding and 3 trapped their charge elsewhere in the film. The structure given was relaxed from a minimum of another search in this cell", "hydrogen_is": "a hydroxyl", "hydrogen": [{"nearest_O_Å": 1.011, "next_O_Å": 1.54, "between_those_O_Å": 2.53, "nearest_O's_metals": "Ga at 1.88 Å (5 O), In at 2.30 Å (6 O), In at 2.48 Å (5 O)", "Bader_charge_e": 0.62}], "trapped_electrons": {"of_the_highest_filled_level": "In with 3 O has 20% (and gains 0.65 e), In with 5 O has 15% (and gains 0.47 e)", "closest_of_those_metals": "In–In at 2.76 Å, against 3.45 in the perfect film"}, "from_the_chosen_site_Å": 3.28, "film's_change": {"furthest_move": "O by 2.85 Å", "move_over_0.5_Å": "4 O, 1 Zn, 3 In and 1 Ga", "bonds_broken": "5 In–O, 1 Ga–O and 3 Zn–O", "bonds_made": "2 In–O, 3 Ga–O and 3 Zn–O"}, "atoms_within_3.5_Å_xyz": "H 0.00 0.00 0.00; O 0.64 -0.42 -0.66; O -0.85 0.42 1.21; Ga 1.92 -1.14 0.52; Zn -0.79 2.19 0.39; In -2.43 -0.85 0.25; Ga 0.35 1.03 2.50; O -0.99 -2.44 0.71; In -0.15 -2.46 -1.34; O 2.01 0.18 1.96; O -2.54 0.97 -1.17; O 0.84 2.59 1.56; O -2.09 -1.77 -1.63; In 1.18 0.28 -2.98; O -0.23 2.97 -1.31; O 1.81 -2.80 -0.62", "H's_wavenumbers_cm⁻¹": [2795, 1201, 1021], "trapped_electrons'_Kohn–Sham_level_eV": {"r²SCAN": -0.49, "HSE06": -1.12, "DD-PBE0": -1.91, "HISS": -1.69, "HSE06, relaxed": -1.24}, "formation_energy_eV": {"r²SCAN": 0.22, "HSE06": -0.04, "DD-PBE0": -0.4, "HISS": -0.28, "HSE06, relaxed": -0.08}, "of_which_the_images'_correction_in_r²SCAN_eV": 0.12, "relaxed_at_+1,_in_r²SCAN_at_the_lower_cutoff": {"over_the_form_given_at_+1_eV": 0.54, "film's_furthest_atom_from_its_first_place_Å": 3.85}}], "level_(+1/−1)_from_the_conduction_edge_eV": {"r²SCAN": 0.45, "HSE06": 0.22, "DD-PBE0": -0.15, "HISS": -0.11, "HSE06, relaxed": 0.18}, "that_level_with_each_form_at_−1_eV": {"searched as H⁻ on metal": {"r²SCAN": 1.23, "HSE06": 1.07, "DD-PBE0": 0.7, "HISS": 0.74, "HSE06, relaxed": 1.03}, "searched as a hydroxyl beside two trapped electrons": {"r²SCAN": 0.45, "HSE06": 0.22, "DD-PBE0": -0.15, "HISS": -0.11, "HSE06, relaxed": 0.18}}, "that_level_with_the_lower_forms_one_hop_away_eV": {"r²SCAN": 0.57, "HSE06": 0.4, "DD-PBE0": 0.05, "HISS": 0.17, "HSE06, relaxed": 0.37}, "stable_charge_at_the_conduction_edge,_before_any_hop": {"r²SCAN": "+1", "HSE06": "+1", "DD-PBE0": "−1", "HISS": "−1", "HSE06, relaxed": "+1"}, "those_methods_agree_on_it": false, "notes": ["At charge +1, it settled outside the places or the bonding that were searched, and the values are for where it went.", "At charge +1, the film doesn't go back once the defect is undone, but in r²SCAN stays 0.34 eV over where it began.", "At charge 0, in relaxed HSE06, the electrons lie in the conduction band, so there is no value.", "At charge 0, the program warns of unconfirmed_state in r²SCAN, HSE06, DD-PBE0 and HISS.", "At charge 0, the program warns of gap_may_close in HSE06 and relaxed HSE06.", "At charge 0, relaxing in HSE06 led to another structure, with a move of 1.1 Å, so that has no value.", "In the first form at −1, the film doesn't go back once the defect is undone, but in r²SCAN stays 0.30 eV over where it began.", "In DD-PBE0 and HISS, the other charge is the stable one after that hop.", "In the second form at −1, the film doesn't go back once the defect is undone, but in r²SCAN stays 0.11 eV over where it began."], "note_on_the_runs": "A run of rough relaxations has up to four, with the time of all and the steps of the longest.", "run_times": ["rough r²SCAN relaxations of a search, in our DFT code, 30 runs (174 to 175 atoms): 46 to 710 s each on 8 vCPUs (AMD EPYC, Intel Xeon).", "relaxations with a learned potential, and not DFT, 2 runs (175 atoms): 8 to 9 s each on one shared H100.", "rough r²SCAN relaxations of a search, in our DFT code, 31 runs (174 to 175 atoms): 151 to 1,389 s each on 4 vCPUs (AMD EPYC, Intel Xeon).", "r²SCAN relaxation and single point, in our DFT code, 8 runs (174 to 175 atoms): 163 to 1,376 s each on 8 vCPUs (AMD EPYC, Intel Xeon).", "single points in HSE06, DD-PBE0, HISS, with the search for lower states, in our DFT code, 2 runs (175 atoms): 791 to 864 s each on 16 vCPUs (AMD EPYC).", "HSE06 relaxation and single point, in our DFT code, 2 runs (175 atoms): 695 to 1,137 s each on 16 vCPUs (AMD EPYC, Intel Xeon).", "r²SCAN force constants by finite differences, in our DFT code, 3 runs (175 atoms): 293 to 971 s each on 8 vCPUs (AMD EPYC, Intel Xeon).", "single points in HSE06, DD-PBE0, HISS, with the search for lower states, in our DFT code, 2 runs (175 atoms): 46 to 379 s each on one H100.", "HSE06 relaxation and single point, in our DFT code, 2 runs (175 atoms): 26 to 90 s each on one H100.", "the molecule H₂ in each method, in our DFT code (2 atoms): 179 s on 8 vCPUs (AMD EPYC).", "single points in HSE06, DD-PBE0, HISS, with the search for lower states, in our DFT code (174 atoms): 42 s on one H200.", "HSE06 relaxation and single point, in our DFT code (174 atoms): 20 s on one H200.", "single points in r²SCAN, HSE06, DD-PBE0, HISS, with the search for lower states, in our DFT code (174 atoms): 122 s on one H200.", "single points in HSE06, with the search for lower states, in our DFT code (174 atoms): 36 s on one H200."]}